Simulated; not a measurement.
{"defect": "a dangling bond on Ga, backed by two As and one O", "passivant": "Cl", "place": "0.3 Å into the In₀.₅Ga₀.₅As from interface 2, the lower cation-terminated (001) face of In₀.₅Ga₀.₅As under Al₂O₃", "stack": "Al₂O₃ on cation-terminated In₀.₅Ga₀.₅As(001)", "series": ["one dangling bond's passivants (at H122, a dangling bond on Ga, backed by two As and one O) in a stack of Al₂O₃ on cation-terminated In₀.₅Ga₀.₅As(001), by the passivant", "Cl on the dangling bonds in a stack of Al₂O₃ on cation-terminated In₀.₅Ga₀.₅As(001)"], "model": "The clean cell has 262 atoms and is 11.8 × 11.7 Å in the plane. It repeats 19 Å of In₀.₅Ga₀.₅As and 13 Å of amorphous Al₂O₃, with no vacuum. The cell is a periodic stack of 19 Å of In₀.₅Ga₀.₅As(001), at its own r²SCAN lattice in the plane, and 13 Å of amorphous Al₂O₃, of about 3.2 g/cm³. The alloy is ordered, with In and Ga in alternate planes that are normal to the interface. The channel's two faces have 19 In–O, 14 Ga–O and 2 Ga–H bonds. The film has just enough oxygen to close every shell. The learned potentials NEP89 and PET-MAD melted the film and cooled it over about 140 ps, with restraints that kept the faces' chosen bonds, the layers and a small dipole, and kept it from crystallising. It was chosen from several such quenches for a clean gap and a weak field in the channel, in r²SCAN. r²SCAN made and undid 12 defects in it, to let it settle, and relaxed its atoms and its period. A real interface has many local structures, and this is only one model. The disorder of so small a cell leaves a built-in field of about 0.5 V/nm in the film, in HSE06, which shifts its levels with depth.", "method": "Plane-wave PAW DFT in our DFT code, with waves that fade out about a cutoff of 510 eV and end at 561, the one k-point (¼, ¼, ¼) and 0.01 eV of Gaussian smearing. The meta-GGA r²SCAN and the screened hybrid HSE06 each relaxed all the atoms, at a fixed lattice. The learned potential PET-MAD, which knows no charge, relaxed 11 starts of the bare defect and 42 with the passivant, and proposed their forms. Rough neutral single points, and then the relaxed states' orbitals, suggested which charges could be stable with the Fermi level between about -1.6 and 2.5 eV on HSE06's scale below. No charge past ±4 was tried, nor past ±2 in a cell that differs from the clean one only by an O atom or an added H. r²SCAN relaxed the likeliest forms, and any that were built by rule, with the charge +1, 0 or −1 when bare and 0, −1 or −2 with the passivant. In each charge that the passivated one held, it also relaxed any new form among the lowest two that another learned potential found from those forms and 32 or more distortions. For the passivated defect that search had two rounds, whose starts and forms are counted together, repeats included. The second had more and other distortions, and handed up to twice as many forms to r²SCAN. HSE06 relaxed the lowest of them, and further starts. Each charge's lowest state was then solved again with a free spin and a search for lower electronic states. A charge counts only if it stays at the defect, and its periodic images are removed by this study's own solution of Komsa and Pasquarello's model for layered dielectrics. The single points are only of the charges that HSE06 holds. So small a cell can't show a shallow level. A layer's band edges are calculated apart, in the same functional on a k-mesh, and lined up by the potential at its inner atoms. They are the bulk material's, and lack a thin layer's confinement, though a monolayer's are those of the lone sheet. A crystal's have r²SCAN's shift from spin–orbit coupling, which nothing else has, and a glass's lie in the tails of its bands. No energy has vibrations or temperature.", "known_errors": "Against 10 measured activation energies of H₂'s reaction with dangling bonds and of the H's loss, with zero-point terms, HSE06 was 0.35 eV off on average (16% of their size). That missed our marks, but beat predicting no change between like cases. The others' mean misses were: HISS 0.36 eV (17%), r²SCAN 0.39 eV (18%). At the Si and Ge of a channel, its barriers counted from H₂ in the gas were on average 0.33 eV too low (21%), and its energies to free an H atom 0.48 eV too high (18%). Some of the measured barriers count from H₂ dissolved in the oxide, which could move that first error by 0.1 eV (6%) either way. Those are all in Si, SiGe, SiC or SiO₂, and no other material's, passivant's or step's energy was checked. r²SCAN's anharmonic X–H stretches were on average 2.6% from 12 measured ones, some of them on free surfaces. That failed our check, as it did no better between like cases than predicting no change. Against 10 measured levels of dangling bonds at Si and SiC under SiO₂, HSE06 was 0.58 eV off on average (28% of the gap). That failed our check, as it did no better between like cases than predicting no change. On Si its +1/0 levels were on average 0.31 eV too low (28%), and its 0/−1 levels 0.13 eV too high (12%). On SiC those of a C adatom over a second-layer C, which may not be the measured centre, were 2.01 eV too high (62%). Against 46 measured levels of main-group defects in bulk crystals, placed in the middle of such stacks' channels, HSE06 gave a value for 43, and was 0.13 eV off on average (7% of the gap). That missed our marks, but beat predicting no change between like cases. Against 24 measured levels of transition metals placed likewise, HSE06 was 0.18 eV off on average (13% of the gap). That passed our check. Against 9 measured levels in insulators, which are less surely assigned, HSE06 gave a value for 7, and was 0.54 eV off on average (8% of the insulator's calculated gap), mostly too low. That missed our marks, but beat predicting no change between like cases. Against 36 measured valence offsets at insulators, HSE06 was 0.73 eV off on average (36% of their size), mostly too low. That missed our marks, but beat predicting no change between like cases. HSE06's isotropic hyperfine couplings were a median of 22% from 9 measured ones. That missed our marks, but beat predicting no change between like cases. This stack's HSE06 barrier for holes from In₀.₅Ga₀.₅As into amorphous Al₂O₃, as a mean over its interfaces, is 0.50 eV (19%) under one laboratory's measurement. This stack's HSE06 barrier for electrons from the valence edge of In₀.₅Ga₀.₅As into amorphous Al₂O₃, as a mean over its interfaces, is 0.08 eV (2%) under the median of 2 laboratories' measurements. A 4×4 k-mesh moved r²SCAN's formation energies of seven defects by up to 0.03 eV (about 1%) in a stack on Si that is 12 Å wide, and a Si vacancy's by 0.18 eV (about 5%) in one of 11 Å. The search for forms had one round unless the method says two, and it can miss a lower one, above all in a glass. After one round, a harder search put some charge over 0.1 eV lower in r²SCAN in 18 of 70 random defects, by 0.55 eV on average (19% of those formation energies) and up to 1.3. After two, a third round did so in 8 of 50 others, by 0.47 eV on average (23% of those formation energies) and up to 1.0. A state with fewer than two unpaired electrons had our DFT code's light search for lower electronic states, and its standard one lowered none of 180 such states. In 139 defects, VASP's r²SCAN levels on the same structures differed by 0.02 eV on average (0.8% of the first layer's HSE06 gap). In 73 cases drawn at random, a wider search from another seed found a passivated form over 0.1 eV lower in r²SCAN for 21, by up to 3.44 eV (74% of its binding energy). In 69 cases, VASP's r²SCAN binding energy on the same structures differed by 0.03 eV on average (0.5%).", "notes": ["The stack was built round an H atom at this site, so a larger passivant may have less room than one that was there as the insulator grew.", "In each charge the search preferred forms in which the passivant stays as a cap on that atom. One with other bonds can be lower.", "In HSE06 the passivant isn't only a cap, as it also bonds to other atoms: in charge 0, In5. Such a charge's energies aren't those of one bond.", "At a level outside the gap of In₀.₅Ga₀.₅As, one of the two charges would in time give its carrier to those bands. It stays at the defect here, since this thin cell's gap is wider or its own atoms hold it.", "Bare: In charge −1 it lies 0.8 Å into the amorphous Al₂O₃ from interface 2, the lower cation-terminated (001) face of In₀.₅Ga₀.₅As under Al₂O₃."], "conventions": "Edges, levels and orbitals count from each functional's own valence edge of In₀.₅Ga₀.₅As, where that layer comes nearest to the bare defect. A built-in field makes that edge vary with depth, which moves any energy that changes the charge. A binding energy is what it takes to remove the passivant, and a reaction energy is negative where passivation gives energy off. An energy at an edge or at mid-gap has the Fermi level there in In₀.₅Ga₀.₅As, and each defect in its lowest held charge. Atoms keep their numbers in the clean stack, added ones follow those, and z runs across the layers. Each near atom is at its periodic image nearest the defect, so a bond may cross the cell's edge. An IAO charge is an atom's charge in our DFT code's intrinsic atomic orbitals.", "band_edges_eV": {"HSE06": {"In₀.₅Ga₀.₅As": {"valence": 0.0, "conduction": 0.52}, "amorphous Al₂O₃": {"valence": -1.93, "conduction": 3.51}}, "HISS": {"In₀.₅Ga₀.₅As": {"valence": 0.0, "conduction": 0.84}, "amorphous Al₂O₃": {"valence": -2.41, "conduction": 4.09}}, "TASK": {"In₀.₅Ga₀.₅As": {"valence": 0.0, "conduction": 0.83}, "amorphous Al₂O₃": {"valence": -1.45, "conduction": 4.66}}, "r²SCAN": {"In₀.₅Ga₀.₅As": {"valence": 0.0, "conduction": 0.19}, "amorphous Al₂O₃": {"valence": -1.32, "conduction": 3.05}}, "G₀W₀ from HSE06, in the bulk crystal, on HSE06's scale, with no like correction to the defect's levels": {"known_error": "G₀W₀'s edges aren't shown to be better than the hybrids'. It has no vertex terms or vibrations, its gap of Si is 1.41 eV, or 26% over the 1.12 measured at room temperature, and a start from r²SCAN made seven crystals' gaps 6 to 15% narrower.", "In₀.₅Ga₀.₅As": {"valence": -0.53, "conduction": 0.14}}}, "binding_energy_eV": {"against a free Cl atom": {"with both in charge 0": {"HSE06": 3.85, "HISS": 4.0, "r²SCAN": 4.06}, "at the valence edge": {"HSE06": 2.68, "HISS": 2.61, "r²SCAN": 3.19}, "at mid-gap": {"HSE06": 2.94, "HISS": 3.03, "r²SCAN": 3.28}, "at the conduction edge": {"HSE06": 3.2, "HISS": 3.45, "r²SCAN": 3.38}}}, "reaction_energy_at_mid-gap_eV": {"exchanging atoms with Cl₂ molecules": {"HSE06": -1.64, "HISS": -1.82, "r²SCAN": -1.99}, "from HCl, giving off 1/2 H₂": {"HSE06": -0.66, "HISS": -0.8, "r²SCAN": -1.02}}, "effect on the gap of In₀.₅Ga₀.₅As": {"bare, it has the charge +1 across the gap, as a fixed charge or an ionised donor; with the passivant, it is neutral across the gap": ["HSE06", "HISS", "TASK", "r²SCAN"]}, "lowest_held_charges_as_the_Fermi_level_rises_through_that_gap": {"bare": {"HSE06": ["+1"], "HISS": ["+1"], "TASK": ["+1"], "r²SCAN": ["+1"]}, "passivated": {"HSE06": ["0"], "HISS": ["0"], "TASK": ["0"], "r²SCAN": ["0"]}}, "charge_transition_levels_eV": {"bare": {"+1/0, which are never the lowest together in HSE06": {"HSE06": 1.17, "HISS": 1.4, "TASK": 1.05, "r²SCAN": 0.87}, "+1/−1": {"HSE06": 1.04, "HISS": 1.29, "TASK": 1.03, "r²SCAN": 0.78}, "0/−1, which are never the lowest together in HSE06": {"HSE06": 0.91, "HISS": 1.18, "TASK": 1.01, "r²SCAN": 0.69}}, "passivated": {"0/−2": {"HSE06": 1.27, "HISS": 1.53, "TASK": 1.22, "r²SCAN": 1.01}}}, "agreement_of_the_functionals": {"spread_of_the_binding_energy_at_mid-gap": "0.34 eV, or 12% of HSE06's binding energy", "all_give_the_reaction_with_the_elements_one_sign": true}, "bare_at_mid-gap_in_HSE06": [{"charge": "+1", "net_spin_moment_mu_B": 0, "atoms": [{"atom": "Ga2", "bonds_angstrom": {"O118": 1.803, "As9": 2.421, "As10": 2.498}, "bond_angles_degrees": [106.8, 119.2, 129.4], "iao_charge": 0.62, "iao_charge_in_the_clean_stack": 0.48}], "largest_move_of_a_host_atom_angstrom": {"within 5 Å": 0.54, "beyond": 0.13}, "included_correction_for_periodic_images_eV": 0.05}], "passivated_in_HSE06": [{"charge": "0", "net_spin_moment_mu_B": 0, "atoms": [{"atom": "Cl263", "bonds_angstrom": {"Ga2": 2.331, "In5": 2.809}, "bond_angles_degrees": [136.3], "iao_charge": -0.24}, {"atom": "Ga2", "bonds_angstrom": {"O118": 1.833, "Cl263": 2.331, "As9": 2.438, "As10": 2.51}, "bond_angles_degrees": [86.0, 99.5, 101.1, 120.2, 123.0, 125.2], "iao_charge": 0.57, "iao_charge_in_the_clean_stack": 0.48}], "new_bonds_angstrom": {"Ga2–Cl263": 2.33, "In5–Cl263": 2.81}, "largest_move_of_a_host_atom_angstrom": {"within 5 Å": 0.39, "beyond": 0.09}, "included_correction_for_periodic_images_eV": 0.0, "near_atoms_angstrom": {"Ga2": [-0.87, 0.6, 0.5], "Cl263": [0.87, -0.6, -0.5], "O118": [-2.32, 1.22, -0.44], "As10": [0.94, 2.04, 1.49], "As9": [-1.88, -1.17, 1.82], "O121": [-2.09, -1.29, -1.62], "Al258": [-0.73, -1.47, -2.8], "O249": [-0.71, 0.4, -3.31], "Al197": [-3.16, 0.12, -1.51], "O262": [1.08, -1.36, -3.25], "In5": [2.61, -2.66, 0.27], "Al142": [1.03, 0.26, -3.85], "O236": [-0.11, -3.26, -2.43], "O153": [2.43, 1.2, -3.08], "O125": [2.66, -3.11, -1.75], "As13": [4.2, -1.01, 1.54], "Ga20": [-0.38, 3.35, 3.14], "In17": [-3.47, 0.44, 3.1], "Al190": [1.58, -3.09, -3.24]}}, {"charge": "−2", "net_spin_moment_mu_B": 0, "atoms": [{"atom": "Cl263", "bonds_angstrom": {"Ga2": 2.389}, "iao_charge": -0.27}, {"atom": "Ga2", "bonds_angstrom": {"O118": 1.842, "Cl263": 2.389, "As9": 2.444, "As10": 2.461}, "bond_angles_degrees": [91.2, 97.3, 99.6, 117.2, 124.0, 124.9], "iao_charge": 0.53, "iao_charge_in_the_clean_stack": 0.48}], "new_bonds_angstrom": {"Ga2–Cl263": 2.39, "O165–Al213": 2.1}, "largest_move_of_a_host_atom_angstrom": {"within 5 Å": 0.54, "beyond": 0.29}, "included_correction_for_periodic_images_eV": 0.18}], "charges_tried_and_not_held_with_the_passivant": {"HSE06": {"−1": "the charge or a change of bonds went elsewhere in the stack"}, "r²SCAN": {"−1": "the charge or a change of bonds went elsewhere in the stack"}}, "run_times": ["r²SCAN relaxation in our DFT code, 14 runs (261 to 262 atoms): 120 to 902 s each on 16 vCPUs (AMD EPYC, Intel Xeon).", "search of the defect's forms with the learned potential PET-MAD, 3 runs (261 to 262 atoms): 159 to 289 s each on 16 vCPUs (AMD EPYC).", "r²SCAN single point with a search for lower states in our DFT code, 6 runs (261 to 262 atoms): 112 to 306 s each on 32 vCPUs (AMD EPYC, AMD EPYC 9755).", "r²SCAN rough single points on the proposed forms in our DFT code, 2 runs (261 to 262 atoms): 182 to 339 s each on 16 vCPUs (AMD EPYC).", "HSE06 relaxation in our DFT code, 4 runs (262 atoms): 330 to 651 s each on 32 vCPUs (AMD EPYC, Intel Xeon).", "HSE06 single point with a search for lower states in our DFT code, 4 runs (261 to 262 atoms): 53 to 74 s each on one H200.", "HSE06 relaxation in our DFT code, 4 runs (261 atoms): 25 to 47 s each on one H200.", "HISS single point with a search for lower states in our DFT code, 3 runs (261 atoms): 65 to 90 s each on one H200.", "HISS single point with a search for lower states in our DFT code, 3 runs (262 atoms): 71 to 74 s each on one H100.", "TASK single point with a search for lower states in our DFT code, 6 runs (261 to 262 atoms): 115 to 241 s each on 32 vCPUs (AMD EPYC).", "relaxations with a learned potential, and not DFT, 4 runs (262 atoms): 5 to 16 s each on one shared H100.", "HSE06 single point with a search for lower states in our DFT code, 2 runs (262 atoms): 57 s each on one H100."]}